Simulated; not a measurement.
{"formula": "Sc4Pt5Ag", "space_group": "P4/mmm", "property": "Bader charges", "method": {"name": "r²SCAN, with Bader's analysis of the density", "program": "our DFT code", "known_error": "In our tests on over 100 crystals, our DFT code's and VASP's mean charges of an element differed by 0.01 e in the median, and by about 0.3 e at most, in perchlorates, where our DFT code's match a calculation with all the electrons."}, "notes": ["Sites are numbered by element in the order of the structure's list, and are given only where an element's atoms differ by 0.05 e or more.", "A Bader charge is not an oxidation state: in a salt it's usually smaller, and in an alloy it also counts how the atoms share the space.", "Our own script averages the atoms' charges, and gives any maximum of the density on a bond between two like atoms of a non-metal or metalloid to those atoms.", "Electrons between the atoms, as in an electride, count as an atom's unless the density has a maximum there.", "The values leave out spin–orbit coupling."], "structure": {"cell": {"a": 3.403, "c": 14.919}, "sites": [["Sc", "2g", 0, 0, 0.1034], ["Sc", "2g", 0, 0, 0.3116], ["Pt", "1c", 0.5, 0.5, 0], ["Pt", "2h", 0.5, 0.5, 0.202], ["Pt", "2h", 0.5, 0.5, 0.3994], ["Ag", "1b", 0, 0, 0.5]], "relaxed_in": "r²SCAN", "starting_structure": "a calculated one from the Alexandria database"}, "values": {"mean_charges_e": {"Sc": 1.68, "Pt": -1.36, "Ag": 0.07}, "charges_of_unlike_sites_e": {"Pt1": -1.63, "Pt2": -1.57, "Pt3": -1.01}, "mean_basin_volumes_Å3": {"Sc": 9.9, "Pt": 23.5, "Ag": 15.6}}, "ground_state": {"method": "r²SCAN", "program": "our DFT code", "energy_above_hull_meV_per_atom": 33, "magnetic_order": "none"}, "run_times": {"this_property": ["Our DFT code, r²SCAN single point with Bader charges (10 atoms, 512 k-points): 22 s on 4 vCPUs (AMD EPYC)."]}}